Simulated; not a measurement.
{"material": "A free film of polar orthorhombic (Pca2₁) ZrO2 with (011) faces, 8 layers of cations thick, at its crystal's own lattice, with 3 × (HF taken up) on each face of the cell", "series": ["A free film of polar orthorhombic (Pca2₁) ZrO2 with (011) faces, 8 layers of cations thick, at its crystal's own lattice, with both faces ended alike. What changes is the ending.", "A free film of a compound in the phase polar orthorhombic (Pca2₁) with (011) faces, 8 layers of cations thick, at its crystal's own lattice, with 3 × (HF taken up) on each face of the cell. What changes is the compound.", "A free film of ZrO2 with faces that come from the fluorite cube's {110}, 8 layers of cations thick, at its crystal's own lattice, with 3 × (HF taken up) on each face of the cell. What changes is the phase and its face.", "A free film of polar orthorhombic (Pca2₁) ZrO2 with (011) faces, 8 layers of cations thick, at its crystal's own lattice, with n × (HF taken up) on each face of the cell. What changes is the number n."], "method": "Plane-wave PAW DFT in VASP 6.6.1, with static nuclei and a 600 eV cutoff, on a neutral periodic film of Zr16O32F6H6 with 14 Å of vacuum and a dipole correction. It was cut from the crystal's r²SCAN+rVV10 structure (indexed on a cell of 5.273, 5.062 and 5.085 Å at 90.0°, 90.0° and 90.0°), with a face of 5.273 × 7.175 Å at 90.0°. Energies are on a 2×1 k-mesh that is shifted off Γ. Levels are on a 2×2 one with Γ, which can miss a band's edge, and so are HSE06's energies, as differences from r²SCAN+rVV10's. One-shot HSE06 is HSE06's energy and levels on r²SCAN+rVV10's orbitals, without self-consistency. There is no vibrational energy, substrate or electrode. The learned potential PET-MAD, with an electrostatic term of ours, relaxed 1323 arrangements of a face on 1 cut of the crystal, with the inside held, and then 48 whole films. With its steps, r²SCAN+rVV10 relaxed 3 structures, and this is the lowest that keeps the phase. The others ended +0.07 and +0.12 eV from it. No larger cell was searched, and no other phase unless the film fell into it. Every atom was free, with no symmetry. The other functionals' values are single points on that structure and on its crystal's. By our own marks, a film keeps its phase if at most a twentieth of its middle layers' bonds break, as few are new, and as vectors they lie within 0.35 Å of the crystal's on average. A bond that moves by over 1.2 Å counts as broken.", "known_errors": ["We have no measured energy for this sort of ending.", "The crystals' ionisation energies in HSE06, one-shot or self-consistent, against 9 from photoemission on oxides and GaN: 7% off on average (our mark is 10%), and 3 are too large in size; the changes between them are 71% off (mark 50%), and 24 of 27 go the right way. This missed our marks.", "A search with twice the effort, from another seed, found a lower form, by over 0.02 J/m², in 3 of 34 films with an ending or moved ions that keep their phase. The largest gain was 0.09 J/m², or 8% of their mean surface energy.", "The records give the forms so found, but a film with no such start may have missed as much.", "With hydrogen on the faces, the levels depend on which of several nearly tied arrangements is lowest. In 33 of our first 94 watered films with several forms, those within 0.1 eV of each other differed by over 0.5 eV in the vacuum's step, and by up to 1.9 eV, or 30% of an ionisation energy.", "In PBEsol, Quantum ESPRESSO's energies for each area differ from VASP's by 1.1% on average, in 82 of our bare films.", "On average over the 319 of our bare ZrO2 films that had both, one-shot HSE06 differs from self-consistent HSE06 by 0.2% in the energy for each area, +0.05 eV (+0.6%) in the ionisation energy and +0.12 eV (+2.4%) in the gap."], "doubts": ["Some of these results are doubtful; see the notes after them."], "thickness_at_the_crystal's_density_nm": 1.43, "r²SCAN+rVV10_phase": "Of the 81 bonds that its middle has as cut, it has broken 0, and it has made 0 new. As vectors they lie 0.16 Å from the crystal's. The coordination there is 6.5. So it keeps its phase.", "energies": {"about": "The film's energy over that of its crystal and the gases, for the area of its two faces, so it's their mean. The cell takes up 6 HF, as free molecules at 0 K.", "excess_energy_J_per_m2": {"r²SCAN+rVV10": -0.691, "r²SCAN": -0.801, "PBEsol": -0.735, "LDA": -0.935, "one-shot HSE06": -0.726}, "the_compound's_usual_phase": "monoclinic (P2₁/c)", "the_film's_energy_over_that_phase's_crystal_and_the_gases_meV_per_cation": {"r²SCAN+rVV10": -169.3, "r²SCAN": -186.5, "PBEsol": -164.6, "LDA": -235.8, "one-shot HSE06": -152.0}, "its_own_crystal's_part_of_that_meV_per_cation": {"r²SCAN+rVV10": 34.8, "r²SCAN": 50.0, "PBEsol": 52.3, "LDA": 40.1, "one-shot HSE06": 62.4}, "coverage": "7.93 × (HF taken up) per nm²", "energy_of_the_change_from_the_bare_film_eV": {"for": "each (HF taken up)", "r²SCAN+rVV10": -2.069, "r²SCAN": -1.961, "PBEsol": -1.817, "LDA": -2.154, "one-shot HSE06": -1.805, "methods_agree_on_the_sign": "yes"}}, "r²SCAN+rVV10_stress": {"about": "The film's stress beyond its crystal's, as the mean of its two faces. It's positive where a face would shrink, and x is along the cell's first axis.", "excess_stress_N_per_m": {"xx": -1.07, "yy": -2.57, "xy": -0.35}}, "r²SCAN+rVV10_polarisation": {"the_crystal's_bound_charge_by_formal_charges": "0.91 e on each face of the cell (39 μC/cm²), positive on the bottom", "cations'_mean_shift_against_the_anions_along_x_y_and_the_normal_A": {"in_the_crystal": [0.0, 0.205, -0.204], "in_the_film's_middle": [0.001, 0.194, -0.067]}, "about_that_shift": "The film's is the crystal's, plus the mean change in each middle cation's offset from the centre of the 8 anions that are its nearest in the unstrained crystal.", "that_shift_in_the_middle_along_the_crystal's_as_percent_of_it": 64}, "levels_eV": {"the_top's_vacuum_over_the_bottom's": {"r²SCAN+rVV10": 1.36, "r²SCAN": 1.36, "PBEsol": 1.17, "LDA": 1.17}, "about_the_edges": "Against the vacuum beside each face. The film's own edges are its last filled and first empty levels, wherever in the film they lie. The crystal's edges are those of the bulk, placed by the mean potential at the middle layers' cations, so they leave out surface states and confinement.", "the_film's_own_edges": {"r²SCAN+rVV10": {"top": {"ionisation_energy": 7.8, "electron_affinity": 4.48}, "bottom": {"ionisation_energy": 6.44, "electron_affinity": 3.11}, "gap": 3.32}, "one-shot HSE06": {"top": {"ionisation_energy": 8.57, "electron_affinity": 4.0}, "bottom": {"ionisation_energy": 7.21, "electron_affinity": 2.64}, "gap": 4.57}}, "the_crystal's_edges": {"r²SCAN+rVV10": {"top": {"ionisation_energy": 8.33, "electron_affinity": 3.94}, "bottom": {"ionisation_energy": 6.96, "electron_affinity": 2.58}, "gap": 4.38}, "one-shot HSE06": {"top": {"ionisation_energy": 9.07, "electron_affinity": 3.47}, "bottom": {"ionisation_energy": 7.71, "electron_affinity": 2.1}, "gap": 5.61}}, "change_in_the_crystal's_ionisation_energy_from_the_bare_film_as_the_faces'_mean": {"r²SCAN+rVV10": 1.45, "one-shot HSE06": 1.45, "methods_agree_on_the_sign": "yes"}}, "r²SCAN+rVV10_structure": {"about": "Coordinations are Hoppe's effective ones, with their weighted bond lengths. An anion's charge is Bader's, with its hydrogens'. A face's anions are those down to 1.2 Å under its outer layer of cations.", "space_group_within_0.05_A": "P1", "its_cut_leaves_two_like_faces": false, "the_crystal": {"coordination": 6.8, "bond_A": 2.148, "bader_charge_e": 2.68, "anions": ["4 O on 3 cations at 2.12 Å, -1.33 e", "4 O on 4 cations at 2.19 Å, -1.35 e"]}, "layers_of_cations_from_the_top": {"coordination": [6.4, 6.6, 6.5, 6.4, 6.5, 6.5, 6.8, 6.2], "bond_A": [2.097, 2.138, 2.137, 2.131, 2.134, 2.139, 2.138, 2.1], "bader_charge_e": [2.74, 2.69, 2.68, 2.68, 2.68, 2.68, 2.69, 2.71]}, "spacings_between_them_A": [1.752, 1.809, 1.788, 1.821, 1.805, 1.834, 1.675], "their_changes_from_the_crystal's_percent": [-2.3, 0.9, -0.3, 1.5, 0.6, 2.3, -6.6], "each_face's_anions_and_any_foreign_ones_inside": {"top": ["2 F on 1 cation at 1.98 Å, -0.73 e", "1 F on 2 cations at 2.11 Å, -0.79 e", "2 O on 3 cations at 2.07 Å, -1.28 e", "1 OH on 2 cations at 2.16 Å, -0.67 e", "1 OH2 on 1 cation at 2.30 Å, +0.06 e"], "bottom": ["2 F on 1 cation at 2.01 Å, -0.75 e", "1 F on 2 cations at 2.17 Å, -0.80 e", "2 O on 3 cations at 2.09 Å, -1.30 e", "1 OH on 3 cations at 2.29 Å, -0.68 e", "1 OH2 on 1 cation at 2.21 Å, +0.05 e"]}, "cell_A": [[5.273, 0.0, 0.0], [0.0, 7.175, 0.0], [0.0, 0.0, 30.9]], "fractional_positions": {"H": "0.2352 0.1371 0.7736; 0.0159 0.2494 0.7515; 0.8755 0.9617 0.7207; 0.6526 0.2459 0.2518; 0.6252 0.9006 0.2347; 0.8565 0.7601 0.2264", "O": "0.2009 0.2393 0.7542; 0.8628 0.8872 0.6947; 0.2647 0.4983 0.6937; 0.7404 0.4607 0.6859; 0.1411 0.2180 0.6499; 0.6341 0.1522 0.6379; 0.2263 0.7529 0.6365; 0.7279 0.7194 0.6291; 0.3470 0.4723 0.5904; 0.8550 0.4058 0.5804; 0.2675 0.0036 0.5778; 0.7723 0.9687 0.5714; 0.1427 0.7232 0.5326; 0.6404 0.6610 0.5212; 0.2214 0.2535 0.5188; 0.7190 0.2190 0.5142; 0.3599 0.9710 0.4765; 0.8619 0.9130 0.4613; 0.2838 0.5050 0.4603; 0.7805 0.4687 0.4564; 0.1361 0.2225 0.4189; 0.6246 0.1529 0.4031; 0.2293 0.7618 0.4028; 0.7279 0.7169 0.3962; 0.3352 0.4787 0.3543; 0.8611 0.3903 0.3500; 0.2629 0.0188 0.3453; 0.7656 0.9724 0.3345; 0.1617 0.7387 0.3016; 0.2598 0.2596 0.2862; 0.7618 0.2365 0.2768; 0.8122 0.8896 0.2339", "F": "0.5555 0.7065 0.7533; 0.7034 0.1799 0.7433; 0.3584 0.9704 0.7017; 0.6582 0.6247 0.2961; 0.3290 0.9558 0.2405; 0.9671 0.5371 0.2309", "Zr": "0.4646 0.2557 0.6951; 0.5252 0.7090 0.6911; 0.0180 0.4960 0.6405; 0.9688 0.9804 0.6323; 0.4671 0.7470 0.5792; 0.5235 0.2317 0.5765; 0.9702 0.4802 0.5201; 0.0244 0.9981 0.5199; 0.4737 0.2445 0.4623; 0.5334 0.7336 0.4599; 0.0306 0.5005 0.4065; 0.9623 0.9901 0.3989; 0.4665 0.7621 0.3474; 0.5315 0.2389 0.3393; 0.0286 0.4813 0.2934; 0.0574 0.0099 0.2849"}}, "notes_on_the_results": {"doubts": ["By formal charges, the crystal's polarisation and any moved ions leave over 11 μC/cm² on each face. So its energy and stress include those of the field and the changed polarisation throughout it, and aren't its faces' own.", "The bare film that its change counts from is only metastable, 0.37 J/m² over one that has left the phase, in r²SCAN+rVV10."]}, "run_times": ["a crystal's r²SCAN+rVV10 relaxation in VASP, with steps from PET-MAD, 10 runs (12 to 24 atoms): 274 to 1,537 s each on 16 vCPUs (AMD EPYC, Intel Xeon).", "a search of the faces with the learned potential PET-MAD, 5 runs (48 to 60 atoms): 338 to 876 s each on 16 vCPUs (AMD EPYC).", "a film's r²SCAN+rVV10 relaxation in VASP, with steps from PET-MAD, 9 runs (48 to 60 atoms): 607 to 2,291 s each on 16 vCPUs (AMD EPYC, Intel Xeon).", "relaxations with the learned potential PET-MAD, 2 runs (48 to 60 atoms): 39 to 53 s each on 8 vCPUs (Intel Xeon).", "a film's single points in VASP, in r²SCAN+rVV10, r²SCAN, PBEsol and the LDA, with Bader's charges by critic2, 2 runs (48 to 60 atoms): 622 to 1,129 s each on 16 vCPUs (AMD EPYC, Intel Xeon).", "a film's one-shot HSE06 single point in VASP, after one in r²SCAN+rVV10, 2 runs (48 to 60 atoms): 748 to 1,221 s each on 16 vCPUs (AMD EPYC, Intel Xeon).", "a crystal's single points in VASP, in r²SCAN+rVV10, r²SCAN, PBEsol and the LDA, with Bader's charges by critic2 (12 atoms): 174 s on 8 vCPUs (AMD EPYC).", "a crystal's one-shot HSE06 single point in VASP, after one in r²SCAN+rVV10, 3 runs (12 atoms): 171 to 197 s each on 8 vCPUs (AMD EPYC).", "a crystal's single points in VASP, in r²SCAN+rVV10, r²SCAN, PBEsol and the LDA, with Bader's charges by critic2, 2 runs (12 atoms): 179 to 240 s each on 16 vCPUs (AMD EPYC).", "a film's HSE06 single point in VASP, after one in r²SCAN+rVV10 (48 atoms): 6,086 s on 32 vCPUs (AMD EPYC).", "a crystal's HSE06 single point in VASP, after one in r²SCAN+rVV10 (12 atoms): 850 s on 32 vCPUs (AMD EPYC).", "a crystal's r²SCAN+rVV10 relaxation in VASP, with steps from PET-MAD, 2 runs (12 atoms): 330 to 446 s each on 8 vCPUs (Intel Xeon).", "a molecule's r²SCAN+rVV10 relaxation in VASP, and its single points in the other functionals (2 atoms): 496 s on 16 vCPUs (AMD EPYC)."]}